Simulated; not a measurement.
{"formula": "FeN2", "space_group": "Pnnm", "property": "Bader charges", "method": {"name": "r²SCAN, with Bader's analysis of the density", "program": "our DFT code", "known_error": "In our tests on over 100 crystals, our DFT code's and VASP's mean charges of an element differed by 0.01 e in the median, and by about 0.3 e at most, in perchlorates, where our DFT code's match a calculation with all the electrons."}, "notes": ["A Bader charge is not an oxidation state: in a salt it's usually smaller, and in an alloy it also counts how the atoms share the space.", "Our own script averages the atoms' charges, and gives any maximum of the density on a bond between two like atoms of a non-metal or metalloid to those atoms.", "Electrons between the atoms, as in an electride, count as an atom's unless the density has a maximum there.", "The remaining notes are on the crystal's structure and ground state.", "A non-collinear magnetic order, of which none was calculated, may be lower.", "r²SCAN can give a metal moments that are too large, or that the real one lacks, and can choose the wrong order."], "structure": {"cell": {"a": 3.749, "b": 4.604, "c": 2.798}, "sites": [["Fe", "2a", 0, 0, 0], ["N", "4g", 0.1386, 0.4101, 0]], "relaxed_in": "r²SCAN", "starting_structure": "a calculated one from the Open Quantum Materials Database"}, "values": {"mean_charges_e": {"Fe": 1.42, "N": -0.71}, "mean_basin_volumes_Å3": {"Fe": 7.4, "N": 8.3}}, "ground_state": {"method": "r²SCAN", "program": "our DFT code", "energy_above_hull_meV_per_atom": 269, "magnetic_order": "ferromagnetic"}, "run_times": {"this_property": ["Our DFT code, r²SCAN single point with Bader charges (6 atoms, 1,782 k-points, spin-polarised): 51 s on 4 vCPUs (AMD EPYC)."]}}